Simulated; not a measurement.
{"formula": "CePmO2I2", "space_group": "P4mm", "property": "relaxed structure and formation energy", "method": {"name": "r²SCAN+rVV10", "program": "our DFT code", "known_error": "On layered crystals in our tests, it missed measured formation enthalpies by 0.08 eV per atom and volumes by 1.9% on average. Its competing phases and elements may have used any of our builds. Put on one zero, their energies agreed within 0.13 meV per atom in nine of ten, but about one magnetic run in fifty ended in another state."}, "notes": ["The values with spin–orbit coupling rest on a further run, with no atom moved and the spins started along c. All the others leave it out. In our tests on six compounds, our DFT code and VASP differed by 0.01 eV per atom on average in the coupling's effect on the formation energy.", "The hull is built from a list of measured and predicted phases of these elements, in the same method. Most of those were relaxed by a learned potential and then loosely by DFT, which in a few left the potential's cell as it was.", "The density takes Pm's mass number as 145.", "A label such as I1 counts that element's sites, in the structure's order.", "Our list of phases has no other structure of this formula, so none was compared.", "Pm is calculated as trivalent, with its 4f electrons held in the core, so their moment and levels are left out. Its PAW file is pslibrary's, regenerated with an added f projector that was set by agreement with VASP.", "Promethium has no stable isotope, so this crystal is radioactive.", "Beside the open 4f shell of trivalent Ce, Eu or Yb, the gap in r²SCAN+rVV10 usually opens at the 4f levels, and was 4 to 8 times too narrow in our tests on five oxides.", "Its values with spin–orbit coupling are our DFT code's without it, plus the changes that VASP finds in r²SCAN, since our DFT code can't add it with our PAW files that hold 4f electrons in the core.", "r²SCAN+rVV10 can choose the wrong magnetic order, or give one to a crystal that really has none.", "The moment on Ce is the spin alone, without the orbital moment, which opposes the spin and is usually larger."], "caution": "Some of these results are doubtful; see the notes after them.", "values": {"formation_energy_eV_per_atom": -3.001, "energy_above_hull_meV_per_atom": 2, "band_gap_eV": 0.61, "gap_is_direct": true, "least_direct_gap_eV": 0.61, "density_g_per_cm3": 6.24, "volume_Å3_per_atom": 25.32, "magnetic_order_without_the_4f_moments_of_Pm": "ferromagnetic", "kind_of_order_is_decided_in_this_method": false, "net_moment_without_the_4f_moments_of_Pm_μB_per_formula_unit": 1.0, "dimensions_of_bonding": 2, "is_polar": true, "nearest_neighbours_Å": {"Pm–O": 2.33, "Ce–O": 2.35, "Pm–I": 3.43, "Ce–I": 3.44}, "neighbours": {"Ce": "4 O at 2.35 Å and 4 I at 3.44 Å [CeO₄I₄ square antiprism; 1 more I at 4.18 Å]", "Pm": "4 O at 2.33 Å and 4 I at 3.43 Å [PmO₄I₄ square antiprism; 1 more I at 4.19 Å]", "O": "2 Pm at 2.33 Å and 2 Ce at 2.35 Å", "I1": "4 Pm at 3.43 Å", "I2": "4 Ce at 3.44 Å"}, "shortest_distances_of_other_pairs_Å": {"Ce–Pm": 3.7}, "lowest_mixture_of_other_formulas": [{"formula": "CeOI", "space_group": "P4/nmm", "share_of_atoms": 0.5, "formation_energy_eV_per_atom": -2.994, "structure_is_by_analogy": true}, {"formula": "PmOI", "space_group": "P4/nmm", "share_of_atoms": 0.5, "formation_energy_eV_per_atom": -3.012, "structure_is_by_analogy": true}], "energy_above_that_mixture_meV_per_atom": 2}, "structure": {"cell": {"a": 4.071, "c": 9.164}, "sites": [["Ce", "1a", 0, 0, 0], ["Pm", "1b", 0.5, 0.5, 0.2529], ["O", "2c", 0.5, 0, 0.1287], ["I", "1a", 0, 0, 0.4558], ["I", "1b", 0.5, 0.5, 0.7952]], "relaxed_in": "r²SCAN+rVV10", "before_relaxation": {"source": "a calculated one from the Open Quantum Materials Database", "space_group": "P4mm", "cell": {"a": 4.097, "c": 9.258}, "sites": [["Ce", "1a", 0, 0, 0], ["Pm", "1b", 0.5, 0.5, 0.2541], ["O", "2c", 0.5, 0, 0.1328], ["I", "1a", 0, 0, 0.4597], ["I", "1b", 0.5, 0.5, 0.7978]]}}, "notes_on_the_results": {"notes": ["DFT reaches this structure both by itself and after a learned potential has taken the relaxation's first steps. No distortion of lower symmetry was looked for, except any that an order of spins or orbitals brings, so the crystal may be unstable against one.", "Through its 4 O and 4 I, Ce shares faces with 4 Ce, edges with 4 Pm, and corners with 4 Ce. Through its 4 O and 4 I, Pm shares faces with 4 Pm, edges with 4 Ce, and corners with 4 Pm.", "The strongest bonds, judged by their lengths, form layers, and the shortest contact between those is I–I at 4.24 Å.", "The formation energy is relative to fcc Ce, double hcp Pm, O₂ molecules and solid I₂.", "Holding 4f in the core leaves false steps in formation energy from one lanthanide to the next. In our tests against measurement, and relative to La₂O₃, the sesquioxides in plain r²SCAN are bound too weakly by 0.4 eV for each Pr, 0.25 for Nd and 0.1 for Sm, and too strongly by up to 0.1 for Tb to Er and 0.2 for Tm. Gd's and Lu's, with 4f in the valence, are 0.15 and 0.2 too weak on that scale. The steps are smaller in alloys. The energy above the hull mostly cancels these steps. r²SCAN leaves the 4f electron of trivalent Ce at the Fermi level, which can make an insulator a metal. A partly filled 4f shell has several states in r²SCAN, and a calculation can end in one that is up to 0.1 eV per atom above the lowest. A frozen 4f shell overstates the lanthanides' contraction. In our r²SCAN tests against measured cells, insulators' volumes were typically 2% too large with Pr or Nd and 1 to 2% too small with Dy to Tm, against 0.5% too large with Y, La or Lu.", "The magnetic order is undecided, since the lowest states are too close to rank with confidence.", "The gap depends on the order: in r²SCAN+rVV10 and on the same k-points, another state, with opposed spins and no net moment, has a gap that is 0.15 eV wider.", "The band gap is direct, at Γ. Both edges of the gap belong to the majority spin. The calculation leaves out spin–orbit coupling, which may narrow its gap. In our tests on 207 iodides, it took 0.2 eV off the gap in the median, and up to 0.5.", "In VASP's r²SCAN, the gap with spin–orbit coupling is 0.21 eV, against 0.73 eV without it. Its band edges weren't searched for again with spin–orbit coupling, so its gap with that may be too wide. Its two gaps alone don't show whether spin–orbit coupling has inverted the bands. That doesn't show what the gap in our DFT code's r²SCAN+rVV10 would be with the coupling."]}, "run_times": {"relaxation_and_ground_state": ["The learned potential PET-OMat, first guess at the structure, which DFT may not use (6 atoms): 8 s on 4 vCPUs (Intel Xeon).", "Our DFT code, r²SCAN+rVV10 single point, 12 runs (spin-polarised): from 54 s (6 atoms, 128 k-points, light settings) to 2.8 min (6 atoms, 252 k-points) on 4 vCPUs (Intel Xeon), summing to 20 min.", "Our DFT code, r²SCAN+rVV10 relaxation, 5 runs (spin-polarised): from 1.9 min (6 atoms, 256 k-points, 7 steps) to 4.6 min (12 atoms, 72 k-points, 6 steps) on 16 vCPUs (Intel Xeon), summing to 16 min.", "Our DFT code, r²SCAN+rVV10 relaxation (6 atoms, 100 k-points, spin-polarised, 6 steps): 4.8 min on 4 vCPUs (Intel Xeon).", "Our DFT code, r²SCAN+rVV10 single point (6 atoms, 128 k-points, light settings): 15 s on 4 vCPUs (Intel Xeon).", "Our DFT code, r²SCAN+rVV10 single point with band energies (6 atoms, 252 k-points, bands at 174 k-points, spin-polarised): 50 s on 16 vCPUs (Intel Xeon).", "Our DFT code, r²SCAN+rVV10 single point with band energies (6 atoms, 252 k-points, bands at 16 k-points, spin-polarised): 2.0 min on 4 vCPUs (Intel Xeon)."]}}